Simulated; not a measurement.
{"reaction": "MoCl3(OiPr)2 → MoCl3(OiPr) + OiPr", "what": "Loss of OiPr from trichlorodiisopropoxomolybdenum as a radical, in the gas", "ligands": {"OiPr": "isopropoxo"}, "about": "Each species is calculated as one uncharged molecule in vacuum, in its lowest form found, whatever its form in a real solid, liquid or vapour. Molecules are chosen to fill series, and some have never been made.", "series": ["Loss of X from MoCl3X2 as a radical, in the gas", "Loss of OiPr from Mo(OiPr)ₙCl₅₋ₙ as a radical, in the gas"], "method": {"program": "The DFT code, in Gaussian basis sets, with all electrons and scalar relativity (X2C).", "structures": "Shapes, conformers and spins were searched with the learned potential OrbMol-v2. The lowest few of each spin were then relaxed in PBE0-D3(BJ), which also gave the harmonic vibrations. That used x2c-TZVPPall on C and H, and the energies' basis on other atoms.", "energies": "Single points on those structures, each with a search for lower electronic states, in x2c-TZVPPall (quadruple zeta from K on) with added diffuse functions, and with no counterpoise correction. Open shells are unrestricted, and so is a singlet where that lowers it. Each species has the spin that is lowest in ωB97M-V, which is the main method. ωB97M(2) is a double hybrid. Its second-order term can fail badly for a partly filled d shell, above all in the first row.", "CCSD(T)": "On restricted Hartree–Fock orbitals, in x2c-TZVPPall, plus MP2's change on going to x2c-QZVPPall with added diffuse functions. Hf to Hg instead have cc-pwCVTZ-PP and cc-pwCVQZ-PP, with core potentials. The valence is correlated, with any shells just under it, and the rest is frozen. It isn't extrapolated to a complete basis.", "thermal_terms": "An ideal gas at 1 bar, of rigid rotors with PBE0-D3(BJ)'s unscaled harmonic vibrations. The entropy of modes under about 100 cm⁻¹ is damped by Grimme's formula. Only one conformer counts, so entropies and free energies of floppy molecules are rough. All the methods share these terms, and the spin–orbit shift.", "charges_and_bond_orders": "Intrinsic charges and spin populations come from the DFT code's own form of intrinsic atomic orbitals, and bond orders are Wiberg–Mayer indices in similar orbitals.", "spin_orbit_coupling": "Its shift is that of self-consistent two-component PBE0, in a triple-zeta basis with spin–orbit core potentials on heavy atoms. A light degenerate radical has its first-order lowering instead, and a free F, Cl or Br atom has its hydride's shift plus that lowering (an atom's from the DFT code's built-in PBE atom)."}, "check_against_measurements": "This reaction counts as unchecked, as the check had too few cases like it. On 30 measured transition metals' bond enthalpies (nearly all to F, Cl or methyl, and none of them to Zr or Hf), ωB97M-V is off by a mean of 18 kJ/mol (4.8%), and passes the marks that were set beforehand.", "check_of_the_search": "Of 139 random reactions that were searched again, with 2.5 times the effort and other random starts, 0 of 263 species and 2 of 32 saddles came out over 4 kJ/mol lower. The largest fall in a barrier was 41 kJ/mol (13%). The reaction enthalpies moved by a mean of 0.1 kJ/mol (0.04%). That leaves out 1 whose repeat hadn't ended.", "doubts": ["Some of these results are doubtful; see the notes after them."], "products_less_reactants": {"enthalpy_at_298_K_kJ_per_mol": {"ωB97M-V": 255.8, "PBE0-D3(BJ)": 256.9, "r²SCAN-D4": 273.1, "ωB97M(2)": 287.5, "CCSD(T)": 283.8}, "agreement": "The 5 values agree on its sign. They span 32 kJ/mol, or 12% of ωB97M-V's.", "its_parts_kJ_per_mol": {"ωB97M-V electronic energy": 267.1, "spin–orbit shift": -0.2, "PBE0-D3(BJ) zero-point energy": -12.1, "heating to 298 K": 1.0}, "PBE0-D3(BJ)_entropy_at_298_K_J_per_mol_K": 206, "ωB97M-V_Gibbs_energy_at_1_bar_kJ_per_mol": {"298 K": 194, "500 K": 152, "700 K": 109}, "D3(BJ)_dispersion's_part_of_PBE0's_value_kJ_per_mol": 17.4}, "the_broken_bond_in_PBE0-D3(BJ)": {"ligand": "OiPr", "distances_Å": {"Mo–O": 1.802}, "bond_order": 1.12, "relaxed_force_constant_N_per_m": 438, "ligand's_intrinsic_charge_e": -0.15, "ligand's_Bader_charge_e": -0.37, "electronic_energy_to_part_the_unrelaxed_fragments_kJ_per_mol": 399, "their_relaxation_afterwards_kJ_per_mol": {"the rest": -124, "the ligand": -7}}, "ceilings_on_the_rate": {"method": "A rough ceiling, as no path was searched: the equilibrium constant, times the rate at which the two products would rejoin if every collision of hard spheres 5 Å across did so, and at most kT/h. A barrier to rejoining, a change of spin or the need to line up makes the real rate lower, perhaps by powers of ten. It's the forward rate alone, in the high-pressure limit, so a small molecule at a reactor's pressure can be far slower, and a surface far faster. The rates aren't checked against measurements, and an error of 10 kJ/mol changes one 8-fold at 300 °C. The methods share their entropies, whose error can be tenfold too, and isn't in the spread.", "200 °C": {"log10_of_the_rate_per_s": {"ωB97M-V": -7.6, "PBE0-D3(BJ)": -7.7, "r²SCAN-D4": -9.5, "ωB97M(2)": -11.1, "CCSD(T)": -10.7}, "spread_across_methods_in_powers_of_ten": 3.5, "in_ωB97M-V": {"set_by": "the products' parting", "ΔH_kJ_per_mol": 254, "log10_of_the_prefactor_of_exp(−ΔH/RT)_per_s": 20.4}}, "300 °C": {"log10_of_the_rate_per_s": {"ωB97M-V": -2.7, "PBE0-D3(BJ)": -2.8, "r²SCAN-D4": -4.3, "ωB97M(2)": -5.6, "CCSD(T)": -5.3}, "spread_across_methods_in_powers_of_ten": 2.9, "in_ωB97M-V": {"set_by": "the products' parting", "ΔH_kJ_per_mol": 253, "log10_of_the_prefactor_of_exp(−ΔH/RT)_per_s": 20.3}}, "400 °C": {"log10_of_the_rate_per_s": {"ωB97M-V": 0.7, "PBE0-D3(BJ)": 0.6, "r²SCAN-D4": -0.6, "ωB97M(2)": -1.7, "CCSD(T)": -1.4}, "spread_across_methods_in_powers_of_ten": 2.5, "in_ωB97M-V": {"set_by": "the products' parting", "ΔH_kJ_per_mol": 252, "log10_of_the_prefactor_of_exp(−ΔH/RT)_per_s": 20.3}}}, "species": [{"species": "MoCl3(OiPr)2", "name": "trichlorodiisopropoxomolybdenum", "formula": "C6H14Cl3MoO2", "spin": "doublet", "⟨S²⟩_in_ωB97M-V": 0.755, "starts_relaxed": {"by the learned potential": 32, "by DFT, until clearly higher": 3}, "in_PBE0-D3(BJ)": {"bonds_to_the_centre": [{"ligand": "Cl", "count": 1, "distances_Å": {"Mo–Cl": 2.32}, "bond_order": 0.76, "relaxed_force_constant_N_per_m": 199, "ligand's_intrinsic_charge_e": -0.41}, {"ligand": "Cl", "count": 1, "distances_Å": {"Mo–Cl": 2.251}, "bond_order": 0.96, "relaxed_force_constant_N_per_m": 252, "ligand's_intrinsic_charge_e": -0.29}, {"ligand": "Cl", "count": 1, "distances_Å": {"Mo–Cl": 2.376}, "bond_order": 0.66, "relaxed_force_constant_N_per_m": 153, "ligand's_intrinsic_charge_e": -0.46}, {"ligand": "OiPr", "count": 2, "distances_Å": {"Mo–O": 1.802}, "bond_order": 1.12, "relaxed_force_constant_N_per_m": 438, "ligand's_intrinsic_charge_e": -0.15}], "angles_degrees": {"Cl–Mo–Cl": [91, 94, 175], "Cl–Mo–O": [86, 92, 110], "O–Mo–O": [139]}, "centre's_charge_e": {"intrinsic": 1.46, "Bader": 2.34}, "centre's_intrinsic_spin_population": 0.87, "dipole_moment_D": 4.55, "highest_filled_level_eV": -6.75, "orbital_gap_eV": 3.23, "zero_point_energy_kJ_per_mol": 527.4, "entropy_at_298_K_J_per_mol_K": 570, "strongest_harmonic_infrared_bands_[cm⁻¹,km/mol]": [[376, 158], [633, 161], [1002, 614], [1037, 117], [1120, 154]], "atoms_Å": "Mo 0.000 0.000 0.000; Cl 1.557 -0.869 -1.485; Cl 1.551 0.985 1.300; Cl -1.751 0.794 1.395; C -1.288 3.053 -2.496; C -1.766 1.902 -1.641; C -2.726 0.976 -2.352; O -0.620 1.165 -1.228; H -2.137 3.677 -2.777; H -0.573 3.667 -1.949; H -0.810 2.684 -3.405; H -2.223 2.271 -0.716; H -3.055 0.178 -1.684; H -3.607 1.532 -2.674; H -2.253 0.534 -3.231; C -0.773 -3.593 1.923; C -1.432 -2.418 1.239; C -2.439 -2.815 0.184; O -0.404 -1.637 0.638; H -0.282 -4.238 1.192; H -1.528 -4.178 2.452; H -0.031 -3.253 2.644; H -1.905 -1.757 1.974; H -3.231 -3.414 0.636; H -2.897 -1.931 -0.261; H -1.962 -3.404 -0.600"}}, {"species": "MoCl3(OiPr)", "name": "trichloro(isopropoxo)molybdenum", "formula": "C3H7Cl3MoO", "spin": "triplet", "⟨S²⟩_in_ωB97M-V": 2.009, "spins_tried": ["singlet", "triplet"], "electronic_energies_of_other_low_spins_over_this_one_kJ_per_mol": {"broken-symmetry singlet (a mixture of spins, with ⟨S²⟩ = 1.00 in ωB97M-V)": {"ωB97M-V": 30.9, "PBE0-D3(BJ)": 33.0, "r²SCAN-D4": 37.2, "ωB97M(2)": 31.1}}, "starts_relaxed": {"by the learned potential": 50, "by DFT, until clearly higher": 6}, "in_PBE0-D3(BJ)": {"bonds_to_the_centre": [{"ligand": "Cl", "count": 1, "distances_Å": {"Mo–Cl": 2.247}, "bond_order": 1.0, "relaxed_force_constant_N_per_m": 264, "ligand's_intrinsic_charge_e": -0.31}, {"ligand": "Cl", "count": 2, "distances_Å": {"Mo–Cl": 2.257}, "bond_order": 0.92, "relaxed_force_constant_N_per_m": 252, "ligand's_intrinsic_charge_e": -0.36}, {"ligand": "OiPr", "count": 1, "distances_Å": {"Mo–O": 1.83}, "bond_order": 1.07, "relaxed_force_constant_N_per_m": 421, "ligand's_intrinsic_charge_e": -0.23}], "angles_degrees": {"Cl–Mo–Cl": [104, 107, 108], "Cl–Mo–O": [107, 113, 116]}, "centre's_charge_e": {"intrinsic": 1.26, "Bader": 1.97}, "centre's_intrinsic_spin_population": 1.72, "dipole_moment_D": 4.28, "highest_filled_level_eV": -6.6, "orbital_gap_eV": 3.76, "zero_point_energy_kJ_per_mol": 267.4, "entropy_at_298_K_J_per_mol_K": 476, "strongest_harmonic_infrared_bands_[cm⁻¹,km/mol]": [[420, 80], [429, 89], [622, 93], [972, 185], [1133, 162]], "atoms_Å": "Mo 0.000 0.000 0.000; Cl -1.883 -0.250 1.200; Cl 1.578 0.826 1.386; Cl 0.581 -2.110 -0.555; C -0.164 0.338 -3.725; C 0.318 1.294 -2.658; C 1.810 1.206 -2.413; O -0.414 1.040 -1.448; H -1.244 0.413 -3.848; H 0.087 -0.690 -3.456; H 0.312 0.571 -4.679; H 0.051 2.320 -2.927; H 2.100 0.185 -2.143; H 2.355 1.469 -3.321; H 2.122 1.886 -1.619"}}, {"species": "OiPr", "name": "isopropoxyl radical", "formula": "C3H7O", "smiles": "CC(C)[O]", "spin": "doublet", "⟨S²⟩_in_ωB97M-V": 0.754}], "notes_on_the_results": {"doubts": ["ωB97M-V's reaction energy is 28 kJ/mol below CCSD(T)'s 295 (both electronic), so the main value is unsure."]}, "run_times": ["search over shapes, conformers and spins, with the learned potential OrbMol-v2, 3 runs (11 to 26 atoms): 14 to 136 s each on 4 vCPUs (AMD EPYC).", "PBE0-D3(BJ) relaxations and vibrations, in the DFT code (26 atoms): 1,571 s on 16 vCPUs (AMD EPYC).", "single points in four functionals, with PBE0's charges and bond orders, in the DFT code (26 atoms): 293 s on 16 vCPUs (AMD EPYC).", "PBE0-D3(BJ) relaxations and vibrations, in the DFT code (15 atoms): 2,476 s on 8 vCPUs (AMD EPYC).", "single points in four functionals, with PBE0's charges and bond orders, in the DFT code, 2 runs (15 atoms): 287 to 572 s each on 8 vCPUs (AMD EPYC).", "PBE0-D3(BJ) relaxations and vibrations, in the DFT code (11 atoms): 35 s on 4 vCPUs (AMD EPYC).", "single points in four functionals, with PBE0's charges and bond orders, in the DFT code (11 atoms): 49 s on 4 vCPUs (AMD EPYC).", "PBE0 single points without and with spin–orbit coupling, in the DFT code, 2 runs (15 to 26 atoms): 145 to 433 s each on 8 vCPUs (AMD EPYC).", "CCSD(T) in a triple-zeta basis, and MP2 in a quadruple-zeta one, in the DFT code (26 atoms): 215 s on one H200.", "CCSD(T) in a triple-zeta basis, and MP2 in a quadruple-zeta one, in the DFT code, in which at least one calculation stopped for want of memory (15 atoms): 689 s on 16 vCPUs (AMD EPYC).", "CCSD(T) in a triple-zeta basis, and MP2 in a quadruple-zeta one, in the DFT code (15 atoms): 2,259 s on 32 vCPUs (AMD EPYC).", "PBE0 single points without and with spin–orbit coupling, in the DFT code (11 atoms): 33 s on 4 vCPUs (AMD EPYC).", "CCSD(T) in a triple-zeta basis, and MP2 in a quadruple-zeta one, in the DFT code (11 atoms): 95 s on 8 vCPUs (AMD EPYC).", "PBE0-D3(BJ) single points of the two unrelaxed fragments, in the DFT code (15 atoms): 47 s on 8 vCPUs (AMD EPYC)."]}